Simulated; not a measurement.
{"formula": "CeP5O14", "space_group": "P1", "property": "effective masses", "method": {"name": "r²SCAN+U without spin–orbit coupling or phonons, as the bare bands' conductivity masses, averaged over each edge's carriers at 300 K", "program": "The DFT code and BoltzTraP2 26.3.1"}, "notes": ["A carrier's mass is the harmonic mean over directions.", "The distance to the next band is the least at one k-point, among the states within 0.1 eV of the edge.", "A density-of-states mass is that of one band with both spins which would hold as many carriers.", "The moments are held in their order, which a real crystal may have lost at 300 K. Another order, even of nearly the same energy, can halve or double a heavy mass.", "Values are capped at 50 mₑ. A heavier mass is only rough, and the interpolation's noise can make it far too light.", "These masses can depend strongly on the U, and with the same U two codes differed by a quarter in one of our tests. Real carriers in such a crystal may hop as small polarons, which are left out.", "Coordinates of k are in the reciprocal axes of the conventional cell.", "The remaining notes are on the crystal's structure and ground state.", "A real form can lie above another if it is made at high pressure or temperature. DFT can also misrank two forms, as r²SCAN puts rutile above anatase, and hcp Co above bcc.", "In our tests on UO₂, CeO₂ and CeF₃, the gap in r²SCAN+U was about 1 to 3 eV too narrow (against the measured gaps in Chen and Kaltsoyannis, J. Phys. Chem. C 126, 11426, 2022; Lukens et al., Chemical Science, 2023; and Itoh et al., Journal of Luminescence, 2009).", "r²SCAN+U can choose the wrong magnetic order, or give one to a crystal that really has none."], "caution": "Some of these results are doubtful; see the notes after them.", "values": {"electron_mass_mₑ": "over 50", "electron_masses_by_direction_mₑ": {"at 21° from [101]": "over 50", "at 21° from [1−1−1]": "over 50", "at 20° from [11−1]": "over 50"}, "electron_density_of_states_mass_mₑ": 25, "effective_density_of_conduction_states_at_300_K_per_cm3": 3.2e+21, "conduction_bottom_at": "zone-boundary point k = (0.5, 0, 0.5)", "distance_to_the_next_conduction_band_of_its_spin_eV": 0.0, "distance_to_the_conduction_bottom_of_the_other_spin_eV": 0.87, "hole_mass_mₑ": "over 50", "hole_masses_by_direction_mₑ": {"at 21° from a": "over 50", "at 10° from c": "over 50", "at 8° from the normal to the ac plane": "over 50"}, "hole_density_of_states_mass_mₑ": 17, "effective_density_of_valence_states_at_300_K_per_cm3": 1.8e+21, "valence_top_at": "zone-boundary point k = (0, 0, 0.5)", "distance_to_the_next_valence_band_of_its_spin_eV": 0.1, "distance_to_the_valence_top_of_the_other_spin_eV": 2.81}, "structure": {"cell": {"a": 7.257, "b": 8.97, "c": 9.269, "alpha": 82.25, "beta": 77.06, "gamma": 69.5}, "sites": [["Ce", "1a", -0.0098, 0.0034, 0], ["Ce", "1a", 0.4656, 0.5055, 0.4661], ["P", "1a", 0.2612, 0.4036, 0.157], ["P", "1a", 0.3175, 0.9559, 0.4339], ["P", "1a", 0.3603, 0.12, 0.6725], ["P", "1a", 0.3728, 0.5888, 0.8802], ["P", "1a", 0.4258, 0.0601, 0.1272], ["P", "1a", 0.7858, 0.9383, 0.6795], ["P", "1a", 0.7999, 0.467, 0.9085], ["P", "1a", 0.8449, 0.6243, 0.1465], ["P", "1a", 0.8824, 0.605, 0.6009], ["P", "1a", 0.8947, 0.1148, 0.405], ["O", "1a", 0.0381, 0.5031, 0.2105], ["O", "1a", 0.0892, 0.5921, 0.5282], ["O", "1a", 0.1081, 0.0922, 0.4464], ["O", "1a", 0.1967, 0.1213, 0.8], ["O", "1a", 0.2245, 0.744, 0.9238], ["O", "1a", 0.2499, 0.2333, 0.1548], ["O", "1a", 0.3097, 0.7958, 0.4298], ["O", "1a", 0.3208, 0.4461, 0.9876], ["O", "1a", 0.3258, 0.9611, 0.0818], ["O", "1a", 0.3624, 0.2634, 0.5745], ["O", "1a", 0.3924, 0.4171, 0.2502], ["O", "1a", 0.3974, 0.972, 0.5715], ["O", "1a", 0.4135, 0.5361, 0.7286], ["O", "1a", 0.4575, 0.01, 0.2988], ["O", "1a", 0.5666, 0.0456, 0.7363], ["O", "1a", 0.577, 0.5819, 0.9258], ["O", "1a", 0.612, 0.0844, 0.043], ["O", "1a", 0.6677, 0.5855, 0.2301], ["O", "1a", 0.7333, 0.6008, 0.5181], ["O", "1a", 0.7609, 0.2703, 0.4607], ["O", "1a", 0.7797, 0.765, 0.6969], ["O", "1a", 0.8276, 0.304, 0.972], ["O", "1a", 0.8339, 0.9712, 0.5066], ["O", "1a", 0.8588, 0.786, 0.1311], ["O", "1a", 0.898, 0.5636, 0.9782], ["O", "1a", 0.8938, 0.4725, 0.74], ["O", "1a", 0.9201, 0.0768, 0.2507], ["O", "1a", 0.9241, 0.9641, 0.7592]], "relaxed_in": "r²SCAN+U (U = 1 eV on Ce)", "starting_structure": "a measured one from the Crystallography Open Database"}, "ground_state": {"method": "r²SCAN+U", "program": "dft", "energy_above_hull_meV_per_atom": 7, "magnetic_order": "ferromagnetic", "kind_of_order_is_decided_in_this_method": false}, "notes_on_the_results": {"notes": ["The conduction band comes within 0.02 eV of its bottom at the zone-boundary point k = (0, 0, 0.5) too.", "Electrons, whose edge lies at the zone-boundary point k = (0.5, 0, 0.5): 6300 mₑ at 21° from [101], 6700 at 21° from [1−1−1] and 12000 at 20° from [11−1], with a harmonic mean of 7700. Their band comes within 0.02 eV of that edge at the zone-boundary point k = (0, 0, 0.5), where the gap counts as direct. Their density-of-states mass, that of one band with both spins which would hold as many carriers as all their valleys do, is 25.1 mₑ. At the edge's own wavevector, the next band of its spin lies 0.01 eV higher. Among the states within 0.1 eV of the edge, that vertical distance falls to zero. The other spin's edge lies about 0.87 eV higher.", "Holes, whose edge lies at the zone-boundary point k = (0, 0, 0.5): 19000 mₑ at 21° from a, 63000 at 10° from c and 84000 at 8° from the normal to the ac plane, with a harmonic mean of 38000. Their density-of-states mass, that of one band with both spins which would hold as many carriers as all their valleys do, is 17.2 mₑ. At the edge's own wavevector, the next band of its spin lies 0.10 eV lower. Among the states within 0.1 eV of the edge, that vertical distance is no smaller. The other spin's edge lies about 2.81 eV lower.", "HSE06 puts the conduction bottom at zone-boundary point k = (0, 0.5, 0.5), so the electrons' masses may differ from these.", "HSE06 puts the valence top at zone-boundary point k = (0, 0.5, 0.5), so the holes' masses may differ from these.", "The gap of these bands, 1.98 eV, is well under HSE06's, 4.75, so their edges may be other states than the real ones, or have other shapes.", "The conduction band may be cerium's 4f, which r²SCAN misplaces.", "The remaining notes are on the crystal's structure and ground state.", "The crystal lies 7 meV per atom above another structure of this formula, one from the Materials Project in space group P2_1/c.", "The magnetic order is undecided, since the lowest states are too close to rank with confidence."], "on_the_method": {"known_error": "We have no test on magnets or on bands as narrow as its electrons' and holes', whose masses depend strongly on the functional and the U, and whose real carriers often hop as small polarons."}}, "run_times": {"this_property": ["r²SCAN+U single point with band energies, 4 runs (40 atoms, 80 k-points, spin-polarised): from 3.0 min (bands at 32 k-points) to 23 min (bands at 320 k-points) on 16 vCPUs, summing to 39 min.", "BoltzTraP2, band interpolation and Boltzmann transport (40 atoms, 8 bands, 61 irreducible k-points): 3 s on 4 vCPUs (AMD EPYC).", "Together these used 10 vCPU-hours."]}}